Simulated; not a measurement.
{"formula": "In2GeS4", "space_group": "C2/m", "property": "electric field gradients and quadrupole couplings", "method": {"name": "r²SCAN", "program": "dft", "known_error": "In our tests on 74 crystals, 83 quadrupole couplings of various elements lay typically 10% from the measured ones, and within 25% four times in five, though small ones can be far off."}, "notes": ["The gradients are for atoms at rest. Vzz is the tensor's principal value of largest size. A coupling is the size of eQVzz/h, for the isotope's tabulated quadrupole moment Q (Stone, IAEA, INDC(NDS)-0833, 2021). A site's number counts its element's sites in the structure's order.", "Spin–orbit coupling is left out, which can move the gradients at and beside In. In our tests it moved some heavy elements' by next to nothing, and Bi's in Bi₂Se₃ by over half."], "caution": "Some of these results are doubtful; see the notes after them.", "structure": {"cell": {"a": 13.735, "b": 3.85, "c": 6.51, "beta": 114.57}, "sites": [["In", "4i", 0.2741, 0, 0.2865], ["Ge", "2a", 0, 0, 0], ["S", "4i", 0.1263, 0, 0.4474], ["S", "4i", 0.3612, 0, 0.007]], "relaxed_in": "r²SCAN", "starting_structure": "a calculated one from the Alexandria database"}, "values": {"sites": {"In": {"Vzz_1e21_V_per_m2": -4.71, "asymmetry": 0.71, "Vzz_axis": "towards a neighbouring S", "isotope": "115In", "quadrupole_coupling_size_MHz": 87.8, "highest_NQR_line_MHz": 14.0}, "Ge": {"Vzz_1e21_V_per_m2": 1.13, "asymmetry": 0.85, "isotope": "73Ge", "quadrupole_coupling_size_MHz": 5.33, "highest_NQR_line_MHz": 0.834}, "S1": {"Vzz_1e21_V_per_m2": -4.24, "asymmetry": 0.84, "isotope": "33S", "quadrupole_coupling_size_MHz": 7.11, "highest_NQR_line_MHz": 3.95}, "S2": {"Vzz_1e21_V_per_m2": -3.99, "asymmetry": 0.57, "isotope": "33S", "quadrupole_coupling_size_MHz": 6.69, "highest_NQR_line_MHz": 3.52}}}, "ground_state": {"method": "r²SCAN", "program": "dft", "energy_above_hull_meV_per_atom": 80, "magnetic_order": "none"}, "notes_on_the_results": {"notes": ["By Löwdin's projections, In's p orbital along the axis of Vzz holds 0.52 electrons, and the two across it 0.50 each on average. These counts move charge from anions to cations, so they compare only between sites with like neighbours, and to about 0.03 electron. In our tests an imbalance of under 0.2 electron followed the gradient poorly.", "Where the asymmetry is near 1, Vzz's sign and axis say little.", "The remaining notes are on the crystal's structure and ground state.", "Another structure of this formula, one built by analogy with a form of PbIn₂S₄, in space group Pnma, lies 38 meV per atom below the crystal.", "At its size, the gap in r²SCAN is typically 20 to 40% too narrow, by our tests, and can be under half the real one."]}, "run_times": {"this_property": ["r²SCAN single point with electric field gradients (7 atoms, 240 k-points): 8 s on 4 vCPUs (AMD EPYC).", "r²SCAN single point (7 atoms, 240 k-points): 10 s on 4 vCPUs (AMD EPYC).", "Together these used 72 vCPU-seconds."]}}